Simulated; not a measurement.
{"formula": "Tl2Pd2US4", "space_group": "C2/m", "property": "orbital make-up of the electronic states", "method": {"name": "r²SCAN, with Löwdin's projections of the states", "program": "our DFT code", "known_error": "In our tests on 61 crystals, our DFT code and VASP agreed within 0.05 eV on a centre and 1 point on a share nine times in ten, but another choice of orbitals often changes a share by 10 to 60% of itself, and typically moves a centre by 0.1 eV, or by 0.3 for an early metal's d and 0.7 for a metal's p."}, "notes": ["Our DFT code projects the states on free atoms' orbitals, made orthogonal by Löwdin's method, and our own script averages over energy, so counts and shares are approximate.", "A shell's centre is the mean energy of the middle 80% of its filled states, over all its element's atoms, and its marks are the means around their 10% and 90% points. Its count includes its share of the bonds, so a formally empty shell has one too.", "Energies are from the Fermi level, and states are counted down to −12 eV, or −17 for Tl 6s, Tl 6p, U 6d and S 3p. A shell may have gaps between its marks, so its centre is a mean and needn't be a level. Weight in a distant band can pull a mark far out, and the centre too.", "In reality the 5f states of U are much changed by spin–orbit coupling and by correlation, which are left out, so their figures are only a rough guide.", "Densities of states are of both spins, and are converged to about 5%, except beside narrow peaks and in dips. Those at the Fermi level are averaged over about 0.1 eV, so beside a steep edge they take in its tail.", "The rest of the states lies in shells that aren't named, such as most elements' outer s, or in no orbital, as between the atoms. Most metals' empty p shells aren't projected on, so their neighbours' counts and shares take in part of that weight.", "The d shell of U is wide enough to take in part of the neighbours' states, so its weight in the filled states and at the Fermi level can be too high.", "These states are calculated without spin–orbit coupling, which would split Tl 6p.", "The remaining notes are on the crystal's structure and ground state.", "A partly filled 5f shell has several states in r²SCAN, and a calculation can end in one that is up to 0.1 eV per atom above the lowest, with another gap and another ranking of the magnetic orders. In our tests, r²SCAN's volumes for metals with moments on uranium ran from 4% too small to 7% too large.", "DFT can miss strong correlation in the 5f bands of uranium, so the real states at the Fermi level may be quite different.", "r²SCAN can give a metal moments that are too large, or that the real one lacks, and can choose the wrong order."], "caution": "The crystal's structure or ground state is in some doubt; see the notes after the results.", "structure": {"cell": {"a": 14.398, "b": 4.021, "c": 7.738, "beta": 110.17}, "sites": [["Tl", "4i", 0.1367, 0, 0.5843], ["Pd", "4i", 0.3057, 0, -0.0358], ["U", "2a", 0, 0, 0], ["S", "4i", 0.1916, 0, 0.1945], ["S", "4i", 0.4781, 0, 0.2132]], "relaxed_in": "r²SCAN", "starting_structure": "a calculated one from the Alexandria database"}, "values": {"filled_shells": {"Tl 6s": {"electrons_per_atom": 1.9, "centre_eV": -5.07, "lower_mark_eV": -6.7, "upper_mark_eV": -2.1}, "Tl 6p": {"electrons_per_atom": 0.9, "centre_eV": null, "lower_mark_eV": null, "upper_mark_eV": -0.8}, "Pd 4d": {"electrons_per_atom": 9.1, "centre_eV": -2.65, "lower_mark_eV": -4.9, "upper_mark_eV": -0.8}, "U 6d": {"electrons_per_atom": 2.6, "centre_eV": null, "lower_mark_eV": null, "upper_mark_eV": -1.6}, "U 5f": {"electrons_per_atom": 2.9, "centre_eV": -1.28, "lower_mark_eV": -3.3, "upper_mark_eV": -0.5}, "S 3p": {"electrons_per_atom": 4.4, "centre_eV": -3.51, "lower_mark_eV": -5.6, "upper_mark_eV": -1.1}}, "states_at_the_fermi_level_per_eV_per_atom": 0.2, "mean_states_per_eV_per_atom_in_ranges_from_the_fermi_level": {"−1.5 to 0 eV": 0.68, "−0.3 to 0 eV": 0.37, "0 to 0.3 eV": 0.18, "0 to 1.5 eV": 0.74}, "shares_at_the_fermi_level_percent": {"Pd 4d": 37, "S 3p": 35, "U 5f": 16, "Tl 6p": 5, "U 6d": 3, "Tl 6s": 1, "the rest": 4}, "states_at_the_fermi_level_per_eV_per_atom_of_its_element": {"Tl 6s": 0.012, "Tl 6p": 0.04, "Pd 4d": 0.33, "U 6d": 0.048, "U 5f": 0.28, "S 3p": 0.15}}, "ground_state": {"method": "r²SCAN", "program": "our DFT code", "energy_above_hull_meV_per_atom": 55, "magnetic_order": "antiferromagnetic"}, "notes_on_the_results": {"notes": ["Part of Tl 6p lies far down, among the s bands, which pull its lower mark down to −12.3 eV, and can pull its centre too, which comes out at −4.36 eV, so neither is given as a value.", "Part of U 6d lies far down, among the s bands, which pull its lower mark down to −13.3 eV, and can pull its centre too, which comes out at −5.16 eV, so neither is given as a value.", "Within 1.5 eV of the Fermi level the density of states, per eV and atom and averaged over about 0.1 eV, is highest (1.42) at +1.10 eV. Within 1.5 eV of the Fermi level it is lowest (0.17) at +0.10 eV.", "The remaining notes are on the crystal's structure and ground state.", "The ground state's moments on uranium are the spins alone, without the orbital moments that spin–orbit coupling brings. The real moments on uranium, and their order, may be quite different, and in many such metals they vanish.", "The ground state's bands, in r²SCAN, touch or overlap only slightly, and that functional can close a real gap."]}, "run_times": {"this_property": ["Our DFT code, r²SCAN single point with density of states (18 atoms, 150 k-points, 900-point k-mesh for the density of states, spin-polarised): 9.4 min on 16 vCPUs (Intel Xeon)."]}}